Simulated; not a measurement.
{"formula": "Gd2YIrAu2In3", "space_group": "Amm2", "property": "Bader charges", "method": {"name": "r²SCAN, with Bader's analysis of the density", "program": "our DFT code", "known_error": "In our tests on over 100 crystals, our DFT code's and VASP's mean charges of an element differed by 0.01 e in the median, and by about 0.3 e at most, in perchlorates, where our DFT code's match a calculation with all the electrons."}, "notes": ["A Bader charge is not an oxidation state: in a salt it's usually smaller, and in an alloy it also counts how the atoms share the space.", "Our own script averages the atoms' charges, and gives any maximum of the density on a bond between two like atoms of a non-metal or metalloid to those atoms.", "Electrons between the atoms, as in an electride, count as an atom's unless the density has a maximum there.", "The values leave out spin–orbit coupling.", "The remaining notes are on the crystal's structure and ground state.", "r²SCAN can choose the wrong magnetic order in a metal."], "values": {"mean_charges_e": {"Gd": 1.58, "Y": 1.74, "Ir": -1.67, "Au": -1.7, "In": 0.06}, "mean_basin_volumes_Å3": {"Gd": 18.1, "Y": 16.0, "Ir": 25.7, "Au": 29.8, "In": 22.0}}, "structure": {"cell": {"a": 4.005, "b": 13.252, "c": 7.673}, "sites": [["Gd", "4d", 0, 0.1993, 0], ["Y", "2a", 0, 0, 0.4028], ["Ir", "2a", 0, 0, 0.8026], ["Au", "4e", 0.5, 0.1662, 0.3014], ["In", "2b", 0.5, 0, 0.0536], ["In", "4e", 0.5, 0.1252, 0.6746]], "relaxed_in": "r²SCAN", "starting_structure": "a calculated one from the Open Quantum Materials Database"}, "ground_state": {"method": "r²SCAN", "program": "our DFT code", "energy_above_hull_meV_per_atom": 0, "magnetic_order": "antiferromagnetic"}, "run_times": {"this_property": ["Our DFT code, r²SCAN single point with Bader charges (18 atoms, 240 k-points, spin-polarised): 9.4 min on 16 vCPUs (Intel Xeon)."]}}